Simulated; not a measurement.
{"formula": "Sr12Bi4PN3", "space_group": "Im-3m", "property": "band gap", "method": {"name": "HSE06, without phonons or spin–orbit coupling, but for the values that name the coupling", "program": "dft", "known_error": "In our tests on 56 compounds of Tl, Pb or Bi, HSE06 without spin–orbit coupling missed the measured gap by 0.5 eV on average, and was usually too wide."}, "notes": ["Whether the gap is direct is left open, since the calculated cell is nearly 4 copies of a smaller one, whose bands it folds together.", "The change that spin–orbit coupling makes to the gap is from HSE06 made self-consistent with it.", "The gap with the coupling is the one to compare with measurement.", "In our tests on 16 gaps under 4 eV, HSE06 with the coupling was 0.2 eV narrower than measured on average, and it can be 1 eV narrower in an ionic crystal.", "The remaining notes are on the crystal's structure and ground state.", "The ground state's two gaps alone don't show whether spin–orbit coupling has inverted the bands."], "caution": "Some of these results are doubtful; see the notes after them.", "structure": {"cell": {"a": 10.656}, "sites": [["Sr", "12d", 0.25, 0, 0.5], ["Sr", "12e", 0.2653, 0, 0], ["Bi", "8c", 0.25, 0.25, 0.25], ["P", "2a", 0, 0, 0], ["N", "6b", 0, 0.5, 0.5]], "relaxed_in": "r²SCAN+rVV10", "starting_structure": "a calculated one from the Alexandria database"}, "values": {"band_gap_eV": 0.78, "gap_type": null, "least_direct_gap_eV": null, "band_gap_with_spin_orbit_eV": 0.46}, "ground_state": {"method": "r²SCAN+rVV10", "program": "dft", "energy_above_hull_meV_per_atom": 39, "band_gap_eV": 0.59, "band_gap_with_spin_orbit_eV": 0.34, "magnetic_order": "none"}, "notes_on_the_results": {"notes": ["In so narrow a gap the coupling may have inverted the bands, which this calculation doesn't check."]}, "run_times": {"this_property": ["HSE06 single point, 2 runs (20 atoms): 41 s (2×2×2 k-mesh) and 66 s (3×3×3 k-mesh) on 16 vCPUs (Intel Xeon).", "HSE06+SOC single point (20 atoms, 3×3×3 k-mesh): 5.1 min on 32 vCPUs (AMD EPYC).", "Together these used 3.2 vCPU-hours."]}}